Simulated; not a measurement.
{"material": "amorphous Nb₅₈Si₃₅Ti₇ oxide", "nominal_atomic_percent": {"Nb": 17.63, "O": 69.6, "Si": 10.64, "Ti": 2.13}, "how_its_cells_were_made": "The learned potential PET-MAD-S 1.6 cooled 6 melts of about 102 atoms (starting temperature 3900 to 4500 K) at 85 to 99 K/ps, with its pressure corrected to DFT's, to 45% of their starting temperature, and then to 300 K in a few ps. VASP, in r²SCAN+rVV10 without spin, then relaxed each glass's atoms and volume at 0 K. Springs kept the hot anions from pairing. So fast a quench leaves more disorder than a real glass has, and the composition may really crystallise or unmix.", "cells": 6, "density": {"method": "The volume that VASP's r²SCAN+rVV10 gave after the learned potential's quench.", "known_error": "It was 4% from the measured density (root mean square) in 45 oxide glasses and dense films.", "g_per_cm3": 3.48}, "thermal_conductivity": {"method": "Calculated by the harmonic theory of Allen and Feldman, in r²SCAN+rVV10 without spin, by our plane-wave PAW DFT code. That relaxed each cell's atoms again at its volume, to 0.003 eV/Å, and found its force constants by perturbation theory, at 500 eV and Γ. They were interpolated to 4×4×4 wavevectors, with the long-ranged forces of the Born charges. A mode's diffusivity sums its couplings to the others by the heat flux, and we gave that sum's delta function a Gaussian's standard deviation of 1.2 meV, which is four spacings of the lower half of the modes. The modes have Bose–Einstein statistics, and the structure is frozen at every temperature. Anharmonicity, the long free paths of sound waves, any electrons' heat and a film's interfaces are left out.", "known_error": "It usually reads low, and it failed its check on films. For about 55 bulk oxide glasses at room temperature, it gave a median 0.8 of the measured value, and 0.65 to 1.1 for eight in ten. About a quarter of those were measured as diffusivities, which we multiplied by our own heat capacities. For 19 oxide and nitride films the median was 0.8 too, but that range was 0.5 to 1.6, and it predicted the changes between one laboratory's films no better than assuming none. In–Zn and In–Ga–Zn oxides read 0.45 to 0.75, and no oxide of Hf or Zr could be checked. Other temperatures are nearly unchecked, and the cold values can be much lower still, as Si₃N₄'s was at 100 K.", "numerical_tests": "In tests on three to fourteen oxide cells each, other k-points, a higher cutoff or HSE06 moved the value at 300 K by under 2%. Twice the atoms moved Al₂O₃'s by 2%, and SiO₂'s by −1 ± 8%. VASP's force constants, with our own sum, agreed within 3% in two cells.", "cautions": ["Some of these results are doubtful; see the notes after them."], "at_300_k_w_per_m_k": 0.718, "its_standard_error_over_the_cells": 0.03, "by_cell_at_300_k_w_per_m_k": {"1": 0.743, "2": 0.674, "3": 0.631, "4": 0.766, "5": 0.796, "6": 0.696}, "thermal_diffusivity_at_300_k_mm2_per_s": 0.38, "by_temperature_w_per_m_k": {"100 K": 0.377, "150 K": 0.507, "200 K": 0.598, "250 K": 0.666, "300 K": 0.718, "400 K": 0.788, "500 K": 0.831, "600 K": 0.858}, "notes_on_the_results": {"cautions": ["In cells 1, 3 and 4, some interpolated modes away from Γ are imaginary, and are left out."]}}, "minimum_thermal_conductivity": {"method": "Cahill and Pohl's formula, for comparison, with the speeds of sound from Voigt's averages of VASP's r²SCAN+rVV10 elastic constants. For those a learned potential proposed how the ions follow a strain.", "known_error": "For about 75 oxides and nitrides, the value at 300 K was a median 1.0 times the measured one, and 0.7 to 1.6 for eight in ten. Such cells' Young's moduli average about a fifth under the measured ones, so the speeds are probably a tenth low.", "longitudinal_and_transverse_speeds_km_per_s": [4.55, 2.68], "at_300_k_w_per_m_k": 0.83, "at_high_temperature_w_per_m_k": 0.9}, "thermodynamics": {"method": "Our harmonic sums over the same r²SCAN+rVV10 modes of our DFT code, at constant volume.", "known_error": "They weren't checked against measurements. They leave out anharmonicity, expansion, the glass transition and the configurational entropy.", "heat_capacity_j_per_g_k": {"100 K": 0.216, "150 K": 0.328, "200 K": 0.418, "250 K": 0.488, "300 K": 0.543, "400 K": 0.621, "500 K": 0.669, "600 K": 0.7}, "vibrational_entropy_at_300_k_j_per_k_and_mole_of_atoms": 17.7, "zero_point_energy_mev_per_atom": 82.7}, "vibrations": {"method": "Our sums over the same harmonic r²SCAN+rVV10 modes and Allen–Feldman diffusivities of our DFT code, with the cells pooled. A participation ratio is 1 where all atoms share a mode's energy equally.", "known_error": "They weren't checked against measurements. In four cells of various glasses, VASP's wavenumbers agreed within about 5 cm⁻¹ (root mean square). So small a cell describes the lowest band poorly, and overstates a localised mode's participation ratio.", "columns": ["per cent of the modes", "their mean diffusivity in mm²/s", "per cent of the conductivity at 300 K", "their mean participation ratio at Γ", "per cent of the infrared intensity at Γ, by the Born charges of every cell"], "by_wavenumber_per_cm": {"0 to 100": [8.2, 0.715, 22.4, 0.35, 0.5], "100 to 200": [14.9, 0.481, 26.4, 0.43, 3.1], "200 to 300": [15.9, 0.376, 20.4, 0.43, 9.0], "300 to 400": [14.1, 0.286, 12.3, 0.41, 10.4], "400 to 500": [10.9, 0.215, 6.3, 0.31, 10.3], "500 to 600": [7.8, 0.2, 3.5, 0.23, 13.5], "600 to 700": [7.3, 0.251, 3.3, 0.23, 17.1], "700 to 800": [5.4, 0.313, 2.4, 0.21, 10.7], "800 to 900": [4.6, 0.249, 1.3, 0.19, 8.5], "900 to 1000": [5.3, 0.245, 1.1, 0.18, 8.9], "1000 to 1100": [3.9, 0.23, 0.6, 0.13, 5.2], "1100 to 1200": [1.5, 0.097, 0.1, 0.05, 2.4], "1200 to 1300": [0.2, 0.051, 0.0, 0.03, 0.3]}}, "dielectric_response": {"method": "Perturbation theory in r²SCAN+rVV10 by our DFT code, on a shifted 2×2×2 mesh, with the ions' part from the harmonic modes at Γ. One soft mode can dominate that part in a cell, so these are medians over every cell.", "known_error": "These weren't themselves checked against measurements. In 356 oxide cells both constants were a median 2% above those of a method in VASP, whose static constant erred by about 25% against measured oxides. That one was 1.6 to 1.8 times too high for five of nine films with much La or Zr, and only 0.4 to 0.6 of the four highest measured constants, those of Nb₂O₅, SrTa₂O₆, LaLuO₃ and a bismuth borate.", "electronic_dielectric_constant": 3.56, "static_dielectric_constant": 14.2, "mean_born_charges_e": {"Nb": 5.74, "O": -2.18, "Si": 3.85, "Ti": 4.64}}, "run_times": ["r²SCAN+rVV10 relaxation, perturbation theory with a field and Allen–Feldman sums in our DFT code, 6 runs (102 atoms): 516 to 1,098 s each on 16 vCPUs (AMD EPYC)."]}